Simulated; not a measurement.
{"series": "Exchange of X in GeX4 with H2O, in the gas", "what_changes": "the ligand X", "about": "These values are gathered from the members' own records, and the series may have further members that aren't given here. A pair of members is compared in the methods that have both. The methods disagree on it if two put it in opposite orders, each by more than any stated margin, and it's otherwise too close to tell if one is within that margin. Signs are counted likewise. A percentage is null where the mean size is within the margin. Agreement between methods doesn't show that they're right.", "quantities": [{"quantity": "the reaction's enthalpy at 298 K, in kJ/mol", "methods_and_checks": ["Single points, in Gaussian bases, on PBE0-D3(BJ) structures, with shared vibrational and spin–orbit terms. CCSD(T) is in a triple-zeta basis, with MP2's correction to quadruple zeta. A member may never have been made. The check that follows covers only the members that are marked as within it. On 30 measured exchange enthalpies (nearly all the mean, per ligand, of replacing all of a centre's halides, methyls or hydrides with HF or water), ωB97M-V is off by a mean of 5 kJ/mol (11%), and passes the marks that were set beforehand."], "members": [{"member": "GeH4 (X = H)", "ωB97M-V": -0.8, "PBE0-D3(BJ)": 3.9, "r²SCAN-D4": -5.0, "ωB97M(2)": -2.8, "CCSD(T)": -1.6}, {"member": "GeMe4 (X = Me)", "ωB97M-V": -53.0, "PBE0-D3(BJ)": -48.5, "r²SCAN-D4": -58.2, "ωB97M(2)": -54.6, "CCSD(T)": -51.2}, {"member": "GeEt4 (X = Et)", "ωB97M-V": -52.0, "PBE0-D3(BJ)": -48.0, "r²SCAN-D4": -58.1, "ωB97M(2)": -53.6, "CCSD(T)": -49.1}, {"member": "GeF4 (X = F)", "ωB97M-V": 12.0, "PBE0-D3(BJ)": 10.6, "r²SCAN-D4": 14.4, "ωB97M(2)": 11.9, "CCSD(T)": 8.7}, {"member": "GeCl4 (X = Cl)", "ωB97M-V": 24.7, "PBE0-D3(BJ)": 29.0, "r²SCAN-D4": 22.8, "ωB97M(2)": 22.7, "CCSD(T)": 22.6}, {"member": "GeBr4 (X = Br)", "ωB97M-V": 35.1, "PBE0-D3(BJ)": 42.4, "r²SCAN-D4": 33.4, "ωB97M(2)": 35.3, "CCSD(T)": 35.2}, {"member": "GeI4 (X = I)", "ωB97M-V": 44.7, "PBE0-D3(BJ)": 55.5, "r²SCAN-D4": 42.3, "ωB97M(2)": 47.0, "CCSD(T)": 47.9}, {"member": "Ge(NMe2)4 (X = NMe2, dimethylamido)", "ωB97M-V": -20.4, "PBE0-D3(BJ)": -20.8, "r²SCAN-D4": -26.1, "ωB97M(2)": -20.9, "CCSD(T)": -17.5}, {"member": "Ge(NEtMe)4 (X = NEtMe, ethylmethylamido)", "ωB97M-V": -16.2, "PBE0-D3(BJ)": -17.3, "r²SCAN-D4": -24.1, "ωB97M(2)": -18.5}, {"member": "Ge(NEt2)4 (X = NEt2, diethylamido)", "ωB97M-V": -24.0, "PBE0-D3(BJ)": -26.8, "r²SCAN-D4": -34.5, "ωB97M(2)": -27.1}, {"member": "Ge(OMe)4 (X = OMe, methoxo)", "ωB97M-V": 1.7, "PBE0-D3(BJ)": 0.6, "r²SCAN-D4": 1.1, "ωB97M(2)": 2.6, "CCSD(T)": 3.9}, {"member": "Ge(OEt)4 (X = OEt, ethoxo)", "ωB97M-V": 6.2, "PBE0-D3(BJ)": 4.4, "r²SCAN-D4": 4.4, "ωB97M(2)": 5.8, "CCSD(T)": 7.7}, {"member": "Ge(OiPr)4 (X = OiPr, isopropoxo)", "ωB97M-V": 8.5, "PBE0-D3(BJ)": 6.3, "r²SCAN-D4": 6.0, "ωB97M(2)": 8.9}, {"member": "Ge(OtBu)4 (X = OtBu, tert-butoxo)", "ωB97M-V": 10.7, "PBE0-D3(BJ)": 6.6, "r²SCAN-D4": 5.5, "ωB97M(2)": 9.3}], "agreement": {"margin": 4.0, "all methods": {"on_each_member's_sign": {"agree": 12, "disagree": 0, "too_close_to_tell": 2}, "on_each_pair's_order": {"agree": 77, "disagree": 0, "too_close_to_tell": 14}}, "PBE0-D3(BJ) against ωB97M-V": {"on_each_member's_sign": {"agree": 12, "disagree": 0, "too_close_to_tell": 2}, "on_each_pair's_order": {"agree": 78, "disagree": 0, "too_close_to_tell": 13}, "mean_difference": 1.48, "mean_absolute_difference_as_percent_of_the_mean_size": 16.3, "mean_absolute_difference_in_changes_between_members_as_percent_of_their_mean_size": 14.9}, "r²SCAN-D4 against ωB97M-V": {"on_each_member's_sign": {"agree": 12, "disagree": 0, "too_close_to_tell": 2}, "on_each_pair's_order": {"agree": 81, "disagree": 0, "too_close_to_tell": 10}, "mean_difference": -3.81, "mean_absolute_difference_as_percent_of_the_mean_size": 18.7, "mean_absolute_difference_in_changes_between_members_as_percent_of_their_mean_size": 11.2}, "ωB97M(2) against ωB97M-V": {"on_each_member's_sign": {"agree": 12, "disagree": 0, "too_close_to_tell": 2}, "on_each_pair's_order": {"agree": 81, "disagree": 0, "too_close_to_tell": 10}, "mean_difference": -0.8, "mean_absolute_difference_as_percent_of_the_mean_size": 6.1, "mean_absolute_difference_in_changes_between_members_as_percent_of_their_mean_size": 5.0}, "CCSD(T) against ωB97M-V": {"on_each_member's_sign": {"agree": 8, "disagree": 0, "too_close_to_tell": 2}, "on_each_pair's_order": {"agree": 41, "disagree": 0, "too_close_to_tell": 4}, "mean_difference": 0.84, "mean_absolute_difference_as_percent_of_the_mean_size": 8.3, "mean_absolute_difference_in_changes_between_members_as_percent_of_their_mean_size": 6.7}}}, {"quantity": "the saddle point's enthalpy over the separate reactants at 298 K, in kJ/mol", "methods_and_checks": ["Single points, in Gaussian bases, on PBE0-D3(BJ) structures, with shared vibrational and spin–orbit terms. CCSD(T) is in a triple-zeta basis, with MP2's correction to quadruple zeta. A member may never have been made. The check that follows covers only the members that are marked as within it. A check on 9 measured activation energies (of β-hydride elimination from alkyls of B, Al and Ga, and of the decay of SiH4, Si2H6 and GeH4) missed its marks, as only 5 gave a saddle in PBE0. With ωB97M-V added for such saddles, 9 of the same cases give one, and ωB97M-V is off by a mean of 10 kJ/mol (6.3%), and most on Si2H6, whose saddle lies under its products. Its changes between like molecules are 83% off, and too few are clear for a verdict. Any complex of the two reactants isn't calculated here. Where a Lewis acid meets a base such as NH3 or H2O, the barrier from their complex can be higher by 100 kJ/mol or more."], "members": [{"member": "GeH4 (X = H)", "ωB97M-V": 195.8, "PBE0-D3(BJ)": 184.9, "r²SCAN-D4": 179.0, "ωB97M(2)": 201.7, "CCSD(T)": 207.2}, {"member": "GeMe4 (X = Me)", "ωB97M-V": 204.5, "PBE0-D3(BJ)": 196.8, "r²SCAN-D4": 185.7, "ωB97M(2)": 211.3, "CCSD(T)": 215.8}, {"member": "GeEt4 (X = Et)", "ωB97M-V": 207.6, "PBE0-D3(BJ)": 199.7, "r²SCAN-D4": 186.9, "ωB97M(2)": 214.0, "CCSD(T)": 218.7}, {"member": "GeF4 (X = F)", "ωB97M-V": 47.7, "PBE0-D3(BJ)": 44.5, "r²SCAN-D4": 34.6, "ωB97M(2)": 53.8, "CCSD(T)": 56.8}, {"member": "GeCl4 (X = Cl)", "ωB97M-V": 91.4, "PBE0-D3(BJ)": 85.1, "r²SCAN-D4": 76.9, "ωB97M(2)": 96.4, "CCSD(T)": 100.8}, {"member": "GeBr4 (X = Br)", "ωB97M-V": 95.3, "PBE0-D3(BJ)": 90.4, "r²SCAN-D4": 83.1, "ωB97M(2)": 99.4, "CCSD(T)": 103.0}, {"member": "GeI4 (X = I)", "ωB97M-V": 98.9, "PBE0-D3(BJ)": 95.9, "r²SCAN-D4": 90.5, "ωB97M(2)": 103.3, "CCSD(T)": 108.3}, {"member": "Ge(NMe2)4 (X = NMe2, dimethylamido)", "ωB97M-V": 69.3, "PBE0-D3(BJ)": 63.4, "r²SCAN-D4": 54.5, "ωB97M(2)": 70.5, "CCSD(T)": 75.0}, {"member": "Ge(NEtMe)4 (X = NEtMe, ethylmethylamido)", "ωB97M-V": 73.0, "PBE0-D3(BJ)": 68.6, "r²SCAN-D4": 57.9, "ωB97M(2)": 71.3}, {"member": "Ge(NEt2)4 (X = NEt2, diethylamido)", "ωB97M-V": 75.8, "PBE0-D3(BJ)": 74.9, "r²SCAN-D4": 62.1, "ωB97M(2)": 76.3}, {"member": "Ge(OMe)4 (X = OMe, methoxo)", "ωB97M-V": 50.9, "PBE0-D3(BJ)": 46.8, "r²SCAN-D4": 35.3, "ωB97M(2)": 54.5, "CCSD(T)": 58.0}, {"member": "Ge(OEt)4 (X = OEt, ethoxo)", "ωB97M-V": 51.0, "PBE0-D3(BJ)": 47.1, "r²SCAN-D4": 36.7, "ωB97M(2)": 54.3, "CCSD(T)": 57.4}, {"member": "Ge(OiPr)4 (X = OiPr, isopropoxo)", "ωB97M-V": 53.3, "PBE0-D3(BJ)": 49.4, "r²SCAN-D4": 39.9, "ωB97M(2)": 57.6}, {"member": "Ge(OtBu)4 (X = OtBu, tert-butoxo)", "ωB97M-V": 82.5, "PBE0-D3(BJ)": 78.2, "r²SCAN-D4": 68.4, "ωB97M(2)": 86.7}], "agreement": {"margin": 4.0, "all methods": {"on_each_member's_sign": {"agree": 14, "disagree": 0}, "on_each_pair's_order": {"agree": 79, "disagree": 0, "too_close_to_tell": 12}}, "PBE0-D3(BJ) against ωB97M-V": {"on_each_member's_sign": {"agree": 14, "disagree": 0}, "on_each_pair's_order": {"agree": 80, "disagree": 0, "too_close_to_tell": 11}, "mean_difference": -5.09, "mean_absolute_difference_as_percent_of_the_mean_size": 5.1, "mean_absolute_difference_in_changes_between_members_as_percent_of_their_mean_size": 4.5}, "r²SCAN-D4 against ωB97M-V": {"on_each_member's_sign": {"agree": 14, "disagree": 0}, "on_each_pair's_order": {"agree": 81, "disagree": 0, "too_close_to_tell": 10}, "mean_difference": -14.7, "mean_absolute_difference_as_percent_of_the_mean_size": 14.7, "mean_absolute_difference_in_changes_between_members_as_percent_of_their_mean_size": 5.2}, "ωB97M(2) against ωB97M-V": {"on_each_member's_sign": {"agree": 14, "disagree": 0}, "on_each_pair's_order": {"agree": 80, "disagree": 0, "too_close_to_tell": 11}, "mean_difference": 3.86, "mean_absolute_difference_as_percent_of_the_mean_size": 4.1, "mean_absolute_difference_in_changes_between_members_as_percent_of_their_mean_size": 4.4}, "CCSD(T) against ωB97M-V": {"on_each_member's_sign": {"agree": 10, "disagree": 0}, "on_each_pair's_order": {"agree": 39, "disagree": 0, "too_close_to_tell": 6}, "mean_difference": 8.86, "mean_absolute_difference_as_percent_of_the_mean_size": 8.0, "mean_absolute_difference_in_changes_between_members_as_percent_of_their_mean_size": 3.3}}}]}